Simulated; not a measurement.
{"formula": "LuPO4", "space_group": "I4_1/amd", "property": "relaxed structure and ground state", "method": {"name": "LDA", "program": "dft", "in_general": "The crystal is relaxed with density functional theory in a plane-wave PAW code, using LDA, the local density approximation, with spin. DFT starts from a learned potential's guess (PET-MAD or PET-OMat) where that lies near the starting structure, and from the starting structure too where the guess goes far. A few collinear magnetic orders are tried wherever a moment survives, and the relaxation keeps the starting symmetry unless such an order lowers it. All this is at 0 K, for perfectly ordered crystals, without zero-point energy, spin–orbit coupling, a Hubbard U or long-range dispersion forces.", "caveats": ["Its PAW files were made for PBE, and in tests two programs' LDA formation energies typically differed by 0.01 eV per atom, and by 0.02 in oxides."]}, "structure": {"origin_choice": 2, "cell": {"a": 6.709, "c": 5.893}, "sites": [["Lu", "4a", 0, 0.75, 0.125], ["P", "4b", 0, 0.25, 0.375], ["O", "16h", 0, 0.0719, 0.2111]], "relaxed_in": "LDA", "starting_structure": "a measured one from the Crystallography Open Database", "before_relaxation": {"space_group": "I4_1/amd", "origin_choice": 2, "cell": {"a": 6.79, "c": 5.956}, "sites": [["Lu", "4a", 0, 0.75, 0.125], ["P", "4b", 0, 0.25, 0.375], ["O", "16h", 0, 0.0723, 0.2163]]}}, "values": {"volume_Å3_per_atom": 11.05, "density_g_per_cm3": 6.76, "formation_energy_eV_per_atom": -3.365, "band_gap_eV": 6.22, "least_direct_gap_eV": 6.22, "magnetic_order": "none"}, "measured": ["Measured at 298 K: a = 6.790 Å and c = 5.956 Å (Patwe et al., American Mineralogist, 2009; COD 9013507). The relaxed volume is 3.4% smaller. In the measured cell, the relaxed fractional coordinates put every atom within 0.04 Å of its measured place."], "notes_on_the_results": {"notes": ["Relaxed LuPO₄: space group I4_1/amd, 12 atoms in the primitive cell, 11.05 Å³ per atom, 6.76 g/cm³", "Neighbours: Lu has 8 O (4 at 2.22 and 4 at 2.31 Å) [distorted LuO₈ triangular dodecahedron]. P has 4 O at 1.54 Å. O has 1 P at 1.54 Å and 2 Lu at 2.22 and 2.31 Å. The shortest Lu–Lu distance is 3.66 Å.", "Formation energy: −3.365 eV per atom, from hcp Lu (space group P6_3/mmc), black P (space group Cmce; measured enthalpies usually start from red P or else from white P, which lies higher) and O₂ molecules.", "Magnetism: no moments survive from a start with parallel spins.", "Band gap (LDA): 6.22 eV, direct, at Γ."]}, "run_times": {"this_calculation": ["LDA single point, 2 runs (12 atoms): 4 s (7×7×7 k-mesh) and 5 s (4×4×4 k-mesh, spin-polarised) on 4 vCPUs (AMD EPYC).", "LDA relaxation (12 atoms, 4×4×4 k-mesh, 7 steps): 8 s on 4 vCPUs (Intel Xeon).", "LDA single point with band energies, 2 runs (12 atoms, 4×4×4 k-mesh): 5 s (bands at 50 k-points) and 6 s (bands at 3 k-points) on 4 vCPUs.", "Together these used 1.9 vCPU-minutes."]}}